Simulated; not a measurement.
{"formula": "VF4", "space_group": "C2/m", "property": "a calculation that gave no result", "of": {"calculation": "magnetocrystalline anisotropy", "settings": {"functional": "r2SCAN", "self-consistent": false}}, "method": {"name": "magnetocrystalline anisotropy, for the crystal as relaxed in r²SCAN+U+rVV10 (U = 1 eV on V)", "program": "dft"}, "notes": ["The remaining notes are on the crystal's structure and ground state.", "In our tests on five chlorides and bromides, the gap in r²SCAN with a U was up to 1.5 eV too narrow. We have tested no fluoride, whose gap may be several eV too narrow.", "r²SCAN+U+rVV10 can choose the wrong magnetic order, or give one to a crystal that really has none.", "A U can give moments to a compound with one d electron that really has none, as it does the metal SrVO₃, and VO₂, whose ions really pair."], "caution": "The crystal's structure or ground state is in some doubt; see the notes after the results.", "structure": {"cell": {"a": 9.806, "b": 3.018, "c": 4.617, "beta": 116.52}, "sites": [["V", "2a", 0, 0, 0], ["F", "4i", 0.1174, 0, 0.4125], ["F", "4i", 0.3882, 0, 0.051]], "relaxed_in": "r²SCAN+U+rVV10 (U = 1 eV on V)", "starting_structure": "a calculated one from the Materials Project"}, "ground_state": {"method": "r²SCAN+U+rVV10", "program": "dft", "energy_above_hull_meV_per_atom": 52, "magnetic_order": "ferromagnetic", "kind_of_order_is_decided_in_this_method": false}, "notes_on_the_results": {"notes": ["The anisotropy is not settled, since second variation couldn't be solved, and self-consistent runs alone aren't made for an order of so low a symmetry. The finest k-mesh has 40 points, with a smearing of 0.05 eV.", "The remaining notes are on the crystal's structure and ground state.", "The crystal's relaxation began in space group P2_1/c with 20 atoms in the primitive cell, and ended within 0.03 Å of the higher symmetry of space group C2/m.", "The crystal lies 52 meV per atom above another structure of this formula, a measured one (COD 1539645) in space group P2_1/c.", "The magnetic order is undecided, since the lowest states are too close to rank with confidence."]}, "run_times": {"this_calculation": ["r²SCAN single point with force-theorem magnetic anisotropy, stopped by an error (20 atoms, 40 k-points, spin-polarised): 15 s on 16 vCPUs (AMD EPYC).", "r²SCAN single point (20 atoms, 40 k-points, spin-polarised): 59 s on 4 vCPUs (Intel Xeon).", "pymatgen, Ewald sums of magnetic dipoles: 1 s on 4 vCPUs (AMD EPYC).", "Together these used 8.0 vCPU-minutes."]}}